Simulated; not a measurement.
{"film": "amorphous In–Ga–Zn oxide (In:Ga:Zn = 2:1:3)", "defect": "an oxygen vacancy", "method": "Plane-wave PAW DFT in VASP 6.6.1, with the potentials In_d, Ga_d_GW, Zn, O and H, at 450 eV, in a periodic amorphous cell of about 72 metal atoms, made self-consistent at the one k-point (¼, ¼, ¼). Each run begins with a rough one in PBEsol, which in a charged cell gives a BRMIX warning, as it starts from neutral atoms. Every run is a single point at a structure that r²SCAN relaxed in our DFT code, in a cell that a learned potential had quenched. A defect's structure is a minimum from a search about one site. It needn't be the lowest there, nor its charge the stable one. The cell has one defect for about 100 O, and a uniform background cancels any charge. Its O are matched to the perfect film's by the least movement, which also names any vacant site, and a distance from the defect is from the nearest of that site and its H. The O K edge is the absorption of X-rays by one O's 1s electron, in the dipole approximation, as the mean of three polarisations. The cell is made self-consistent, without spin, with a whole 1s electron or half of one taken from that O and from the cell, in the meta-GGA r²SCAN or LAK. With that density held, the empty levels are found at four special k-points. A line's energy is its level, plus the cost in total energy of the whole hole in the same functional, plus one constant for each method, which puts crystalline ZnO's highest peak at 537.6 eV, the median of seven published spectra, which span 1.1 eV. Lines are Gaussians, 1 eV wide at half height, and there are no vibrations or excitations of a second electron. Everything is for 528 to 548 eV. The edge is where the cross-section first reaches 0.25 Mb, the mean energy is weighted by it, and a peak is a maximum that stands out by 3% of the highest. An initial-state shift is the depth of r²SCAN's 1s level with no hole, less the mean in the perfect cell. For that, the levels of the half of the atoms that lie furthest from the defect are aligned with the perfect cell's. The O is the hydroxyl's, or at a vacancy the one within 4 Å whose level the vacancy changes most, up or down. It's compared with the O at the same site of the perfect film. A film's spectrum would be the mean over all its O. The initial-state shifts aren't corrected for the charged defect's periodic images or background. In, Ga and Zn count as bonded to O within 2.65, 2.35 and 2.5 Å, and to H within 2.45, 2.2 and 2.25, and H to O within 1.3.", "film's_making": "The film is modelled by 7 cubic, periodic and stoichiometric cells of 162 atoms, with no surface and no hydrogen of their own. A learned potential cooled each from a melt, at 10 K/ps from 1,900 to 700 K, at no pressure. 3 more of this film's cells were dropped for beginning to crystallise. r²SCAN relaxed the cells to zero pressure, though a cube keeps a shear stress of about 1 GPa, and aged them: it put a vacancy (neutral, and +2) or a proton at each O, or a hydride beside each metal atom, relaxed, undid that and relaxed again, and kept any form that was over 0.04 eV lower with no O–O or metal–metal bond. A wider search can still find lower ones. A sputtered or ALD film isn't made so, and its structure may differ.", "known_errors": "At three sites in r²SCAN with a whole hole, a 3×3×3 mesh in place of the four k-points changed the cross-section by 1% on average, and moved the edge and peaks by at most 0.1 eV, though a faint peak can come or go. No larger cell was tried, and no second code has repeated a spectrum.", "lab_check": "Six measured peaks of crystalline β-Ga₂O₃, In₂O₃ and Mg(OH)₂ were compared with our nearest ones. On the scale that we had fixed beforehand, from the highest peaks of ZnO and MgO, r²SCAN's with a whole hole were 1.0 eV off on average, or 30% of the peaks' spacing, which misses our bar of 15%. That matched different peaks of MgO, so after seeing the spectra we set the scale here on ZnO alone. On it the miss is 0.5 eV (15%) with a whole hole in either functional, which is no fresh test. Half a hole does as well on the oxides, but gives no separate first peak in the hydroxide. The heights weren't checked, and we found no measured spectrum of a film like these or of a defect.", "series": "O K edges: oxygen vacancies in amorphous In–Ga–Zn oxide (In:Ga:Zn = 2:1:3)", "cell": {"name": "cell 1, site 152", "atoms_with_no_defect": "In24 Ga12 Zn36 O90", "side_Å": 12.56, "film's_density_g/cm³": 6.06}, "charge": "+2", "metals_about_the_vacant_site_in_the_perfect_film": "In2GaZn", "atoms_within_4_Å_of_the_defect_or_described_below,_by_their_numbers_in_this_cell,_xyz_in_Å": "the vacant site: 0.00 0.00 0.00; O 102: -2.07 -0.95 0.70; In 5: -0.78 -2.31 -0.23; In 23: -2.06 1.14 0.77; O 140: 0.36 -1.90 1.68; Zn 61: 1.13 -0.32 2.31; Ga 32: 1.72 0.84 -1.99; O 92: 1.43 2.21 -0.91; O 95: 0.32 -2.05 -1.93; Zn 52: 1.31 2.43 1.00; O 111: -0.70 2.77 0.83; O 141: -2.34 1.02 -1.59; O 127: 2.64 -0.59 -1.33; O 104: 2.51 0.77 1.61; O 152: 0.53 0.43 -3.30; Zn 45: -1.39 0.03 -3.07; Zn 63: 3.42 -0.51 0.39; O 129: -1.69 1.32 2.89; Zn 44: 2.26 -2.33 -2.07", "about_this_form": ["The perfect film here is a lower form of the cell, to which the search for this defect led."], "O": "atom 140", "is": "the most changed O within 4 Å", "neighbours_(and_how_many_O_each_metal_has)": "Zn at 1.87 Å (3 O), In at 2.17 Å (6 O), In at 2.20 Å (5 O), In at 2.25 Å (5 O)", "from_the_defect_Å": 2.56, "in_the_perfect_film": "Zn at 1.92 Å (4 O), In at 2.10 Å (6 O), In at 2.15 Å (6 O), In at 2.25 Å (6 O)", "moved_from_there_Å": 0.15, "initial-state_shift_in_r²SCAN_eV": 0.89, "of_which_the_change_from_the_perfect_film_eV": 0.75, "absorption_in_the_perfect_film": {"cross-section_in_Mb_at_every_0.5_eV_from_528_eV": {"r²SCAN, whole hole": "0.00 0.00 0.00 0.00 0.00 0.01 0.03 0.10 0.28 0.58 0.87 1.03 1.07 0.91 0.72 0.67 0.70 0.65 0.56 0.49 0.44 0.43 0.46 0.51 0.54 0.60 0.65 0.70 0.72 0.65 0.58 0.54 0.54 0.50 0.42 0.36 0.31 0.29 0.29 0.29 0.29", "r²SCAN, half a hole": "0.00 0.00 0.00 0.00 0.01 0.03 0.07 0.18 0.35 0.56 0.77 1.02 1.14 0.97 0.84 0.87 0.88 0.80 0.69 0.57 0.51 0.53 0.56 0.55 0.57 0.64 0.73 0.81 0.84 0.80 0.74 0.70 0.66 0.60 0.53 0.44 0.38 0.36 0.35 0.34 0.34", "LAK, whole hole": "0.00 0.00 0.00 0.00 0.00 0.01 0.03 0.10 0.30 0.61 0.88 1.02 1.05 0.90 0.70 0.65 0.67 0.61 0.53 0.46 0.42 0.41 0.43 0.47 0.51 0.56 0.62 0.68 0.70 0.64 0.58 0.54 0.53 0.49 0.41 0.35 0.31 0.29 0.29 0.29 0.29"}, "peaks_in_eV_(and_Mb)": {"r²SCAN, whole hole": "533.8 (1.07), 541.8 (0.72)", "r²SCAN, half a hole": "533.9 (1.15), 535.8 (0.89), 541.9 (0.84)", "LAK, whole hole": "533.8 (1.06), 541.8 (0.70)"}, "edge_eV": {"r²SCAN, whole hole": 531.94, "r²SCAN, half a hole": 531.72, "LAK, whole hole": 531.9}, "mean_energy_eV": {"r²SCAN, whole hole": 538.8, "r²SCAN, half a hole": 538.97, "LAK, whole hole": 538.77}}, "absorption_with_the_defect": {"cross-section_in_Mb_at_every_0.5_eV_from_528_eV": {"r²SCAN, whole hole": "0.00 0.00 0.00 0.00 0.00 0.00 0.01 0.05 0.20 0.63 1.17 1.37 1.22 1.01 0.79 0.60 0.55 0.61 0.61 0.55 0.48 0.43 0.43 0.44 0.48 0.53 0.53 0.51 0.51 0.48 0.44 0.42 0.42 0.45 0.44 0.40 0.37 0.35 0.35 0.37 0.37", "r²SCAN, half a hole": "0.00 0.00 0.00 0.00 0.00 0.01 0.03 0.11 0.31 0.65 1.00 1.23 1.33 1.28 0.97 0.75 0.78 0.83 0.79 0.69 0.58 0.51 0.51 0.54 0.59 0.60 0.60 0.64 0.63 0.57 0.51 0.50 0.54 0.52 0.48 0.46 0.42 0.40 0.41 0.41 0.40", "LAK, whole hole": "0.00 0.00 0.00 0.00 0.00 0.00 0.02 0.07 0.26 0.74 1.23 1.32 1.13 0.94 0.76 0.58 0.54 0.58 0.56 0.51 0.45 0.41 0.41 0.42 0.45 0.50 0.51 0.50 0.50 0.47 0.43 0.41 0.42 0.45 0.44 0.39 0.35 0.35 0.35 0.37 0.37"}, "peaks_in_eV_(and_Mb)": {"r²SCAN, whole hole": "533.5 (1.37), 536.7 (0.63), 540.7 (0.54)", "r²SCAN, half a hole": "534.1 (1.34), 536.5 (0.83), 541.7 (0.64), 544.1 (0.54)", "LAK, whole hole": "533.3 (1.33), 536.6 (0.58), 540.8 (0.51)"}, "edge_eV": {"r²SCAN, whole hole": 532.09, "r²SCAN, half a hole": 531.89, "LAK, whole hole": 531.99}, "mean_energy_eV": {"r²SCAN, whole hole": 538.51, "r²SCAN, half a hole": 538.62, "LAK, whole hole": 538.47}}, "change_from_the_perfect_film_eV": {"edge": {"r²SCAN, whole hole": 0.15, "r²SCAN, half a hole": 0.16, "LAK, whole hole": 0.09}, "mean energy": {"r²SCAN, whole hole": -0.29, "r²SCAN, half a hole": -0.35, "LAK, whole hole": -0.3}}, "run_times": ["r²SCAN ground state, with core levels and field gradients, in VASP, 2 runs (161 to 162 atoms): 644 to 710 s each on 16 vCPUs (AMD EPYC, Intel Xeon).", "r²SCAN single point with a core hole, and its absorption at that density, in VASP, 2 runs (161 to 162 atoms): 2,111 to 2,850 s each on 16 vCPUs (AMD EPYC).", "r²SCAN single point with half a core hole, and its absorption at that density, in VASP, 2 runs (161 to 162 atoms): 1,313 to 1,538 s each on 16 vCPUs (AMD EPYC, Intel Xeon).", "LAK single point with a core hole, and its absorption at that density, in VASP, 2 runs (161 to 162 atoms): 2,164 to 2,215 s each on 16 vCPUs (Intel Xeon).", "LAK ground state, with core levels and field gradients, in VASP, 2 runs (161 to 162 atoms): 580 to 688 s each on 16 vCPUs (Intel Xeon)."]}